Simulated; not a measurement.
{"formula": "Y3Co3In", "space_group": "Cmcm", "property": "orbital make-up of the electronic states", "method": {"name": "r²SCAN, with Löwdin's projections of the states", "program": "our DFT code", "known_error": "In our tests on 61 crystals, our DFT code and VASP agreed within 0.05 eV on a centre and 1 point on a share nine times in ten, but another choice of orbitals often changes a share by 10 to 60% of itself, and typically moves a centre by 0.1 eV, or by 0.3 for an early metal's d and 0.7 for a metal's p."}, "notes": ["Our DFT code projects the states on free atoms' orbitals, made orthogonal by Löwdin's method, and our own script averages over energy, so counts and shares are approximate.", "A shell's centre is the mean energy of the middle 80% of its filled states, over all its element's atoms, and its marks are the means around their 10% and 90% points. Its count includes its share of the bonds, so a formally empty shell has one too.", "Energies are from the Fermi level, and states are counted down to −12 eV, or −17 for Y 4d, In 5s and In 5p. A shell may have gaps between its marks, so its centre is a mean and needn't be a level. Weight in a distant band can pull a mark far out, and the centre too.", "Densities of states are of both spins, and are converged to about 5%, except beside narrow peaks and in dips. Those at the Fermi level are averaged over about 0.1 eV, so beside a steep edge they take in its tail.", "The rest of the states lies in shells that aren't named, such as most elements' outer s, or in no orbital, as between the atoms. Most metals' empty p shells aren't projected on, so their neighbours' counts and shares take in part of that weight.", "The d shell of Y is wide enough to take in part of the neighbours' states, so its weight in the filled states and at the Fermi level can be too high.", "These states are calculated without spin–orbit coupling, which would split In 5p.", "The remaining notes are on the crystal's structure and ground state.", "r²SCAN puts the magnetic metals Cr, Fe and Co too low in energy beside many of their compounds, so one that has been made can seem unstable, most of all where that element is among its competing phases.", "r²SCAN can give a metal moments that are too large, or that the real one lacks, and can choose the wrong order."], "structure": {"cell": {"a": 4.319, "b": 10.029, "c": 13.106}, "sites": [["Y", "4c", 0, 0.0126, 0.25], ["Y", "8f", 0, 0.2987, 0.1046], ["Co", "4c", 0, 0.7096, 0.25], ["Co", "8f", 0, 0.4056, 0.6047], ["In", "4a", 0, 0, 0]], "relaxed_in": "r²SCAN", "starting_structure": "a calculated one from the Open Quantum Materials Database"}, "values": {"filled_shells": {"Y 4d": {"electrons_per_atom": 2.1, "centre_eV": -1.85, "lower_mark_eV": -4.2, "upper_mark_eV": -0.4}, "Co 3d": {"electrons_per_atom": 7.9, "centre_eV": -1.9, "lower_mark_eV": -3.3, "upper_mark_eV": -0.7}, "In 5s": {"electrons_per_atom": 1.2, "centre_eV": -6.17, "lower_mark_eV": -7.3, "upper_mark_eV": -2.7}, "In 5p": {"electrons_per_atom": 2.5, "centre_eV": -2.39, "lower_mark_eV": -4.4, "upper_mark_eV": -0.6}}, "states_at_the_fermi_level_per_eV_per_atom": 0.64, "mean_states_per_eV_per_atom_in_ranges_from_the_fermi_level": {"−1.5 to 0 eV": 1.17, "−0.3 to 0 eV": 0.72, "0 to 0.3 eV": 0.64, "0 to 1.5 eV": 0.9}, "shares_at_the_fermi_level_percent": {"Co 3d": 43, "Y 4d": 32, "In 5p": 12, "In 5s": 1, "the rest": 12}, "states_at_the_fermi_level_per_eV_per_atom_of_its_element": {"Y 4d": 0.48, "Co 3d": 0.64, "In 5s": 0.025, "In 5p": 0.55}}, "ground_state": {"method": "r²SCAN", "program": "our DFT code", "energy_above_hull_meV_per_atom": 100, "magnetic_order": "antiferromagnetic"}, "notes_on_the_results": {"notes": ["Within 1.5 eV of the Fermi level the density of states, per eV and atom and averaged over about 0.1 eV, is highest (1.69) at the lower end of that range. Within 1.5 eV of the Fermi level it is lowest (0.62) at +0.10 eV."]}, "run_times": {"this_property": ["Our DFT code, r²SCAN single point with density of states (28 atoms, 96 k-points, 525-point k-mesh for the density of states, spin-polarised): 8.4 min on 16 vCPUs (Intel Xeon)."]}}